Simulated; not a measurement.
{"formula": "LaMnNi2", "space_group": "R-3m", "property": "electric field gradients and quadrupole couplings", "method": {"name": "r²SCAN", "program": "our DFT code", "known_error": "In our tests on 74 crystals, none a known magnet or with a U, 83 quadrupole couplings lay typically 10% from the measured ones, but small ones can be far off, and in four salts with nearly degenerate d orbitals Fe's Mössbauer splittings were mostly 1.6 to 3 times too large."}, "notes": ["The gradients are for atoms at rest. Vzz is the tensor's principal value of largest size. A coupling is the size of eQVzz/h, for the isotope's tabulated quadrupole moment Q (Stone, IAEA, INDC(NDS)-0833, 2021).", "The gradient at Ni is less sure than the known error says. In our repeats of gradients over 0.3 × 10²¹ V/m² that passed our other checks, our DFT code's and VASP's sizes differed by over a quarter at 17 of 48 sites of Ni and 12 of 44 of Ir, against 4% of all others.", "The gradients are those of the magnetic state, whose order, uneven filling of the orbitals or slight distortion can give a site a gradient or an asymmetry that the structure's symmetry forbids. Where it makes a site's atoms differ, the largest is given. An NQR line leaves out the hyperfine field of that order, which would split it.", "The remaining notes are on the crystal's structure and ground state.", "r²SCAN can give a metal moments that are too large, or that the real one lacks, and can choose the wrong order."], "caution": "Some of these results are doubtful; see the notes after them.", "structure": {"cell": {"a": 4.192, "c": 14.534}, "sites": [["La", "3a", 0, 0, 0], ["Mn", "3b", 0, 0, 0.5], ["Ni", "6c", 0, 0, 0.1957]], "relaxed_in": "r²SCAN", "starting_structure": "a calculated one from the Alexandria database"}, "values": {"sites": {"La": {"Vzz_1e21_V_per_m2": -9.09, "asymmetry": 0.15, "isotope": "139La", "quadrupole_coupling_size_MHz": 45.3, "highest_NQR_line_MHz": 9.68}, "Mn": {"Vzz_1e21_V_per_m2": 8.38, "asymmetry": 0.04, "Vzz_axis": "along c", "isotope": "55Mn", "quadrupole_coupling_size_MHz": 66.9, "highest_NQR_line_MHz": 20.1}, "Ni": {"Vzz_1e21_V_per_m2": 3.58, "asymmetry": 0.2, "isotope": "61Ni", "quadrupole_coupling_size_MHz": 14.0, "highest_NQR_line_MHz": 7.05}}}, "ground_state": {"method": "r²SCAN", "program": "our DFT code", "energy_above_hull_meV_per_atom": 28, "magnetic_order": "antiferromagnetic"}, "notes_on_the_results": {"notes": ["By Löwdin's projections, Mn's d orbitals hold 5.56 electrons, and dxy + dx²−y² − (dxz + dyz)/2 − dz² is +0.12, with z along the axis of Vzz. These counts move charge from anions to cations, so they compare only between sites with like neighbours, and to about 0.03 electron. A positive imbalance makes Vzz more positive, but uneven p orbitals, which aren't counted, often outweigh it.", "At La and Ni, a coarser mesh of k-points may change the gradient by up to a quarter, or by 0.04 × 10²¹ V/m² where it is small.", "The remaining notes are on the crystal's structure and ground state.", "In its magnetic order, a distortion strains the crystal by up to 0.8% and shifts atoms by up to 0.02 Å, which is averaged out in the structure that is given."]}, "run_times": {"this_property": ["Our DFT code, r²SCAN single point with electric field gradients, 2 runs (8 atoms, spin-polarised): 36 s (1,280 k-points) and 2.0 min (3,200 k-points) on 16 vCPUs (AMD EPYC).", "Our DFT code, r²SCAN single point (8 atoms, 576 k-points, spin-polarised): 37 s on 16 vCPUs (AMD EPYC).", "Together these used 52 vCPU-minutes."]}}